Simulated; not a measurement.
{"material": "amorphous SiO₂/largely crystalline HfO₂ with an oxide layer of 75% V and 25% Sr", "family": "dipole layers between amorphous silica and largely crystalline hafnia", "design": {"dopant": "V", "codopant": "Sr", "share": 25}, "added_cations_1e14_per_cm2": {"Sr": 1.81, "V": 5.44}, "method": "Learned potentials made this structure. NEP89 quenched the two films, and PET-MAD relaxed them, and then, with every mass set to 25 u, melted the middle of the stack at 5000 K, held it at 3200 K for 4.5 ps, cooled it to 1400 K in 9 ps and then to 100 K, and relaxed it. r²SCAN at 500 eV (PAW, Γ point, dipole correction) then relaxed it for up to 12 steps, towards 0.12 eV/Å. Atoms tagged 0 stayed where the potentials put them, and those tagged 2 moved as one body. The undoped stacks' and crystalline oxides' values were calculated beforehand in the DFT code, with the same PAW files. A threshold shift is the vacuum step of a blank, which is the same stack with a layer of HfO₂, less this stack's.", "check_against_measurements": "This method missed its check: for six elements, differences between mean shifts were 0.32 V off, where 0.25 was allowed and predicting no change gives 0.44. That supports a large change's direction, and not its size. The other quantities are unchecked. Measured with Sr alone, in other stacks: the most negative of five caps of unknown dose (Kirsch et al., Applied Physics Letters, 2008), whose shifts were 0.25 to 0.6 V in size (Sivasubramani et al., VLSI Symposium 2007). No measured shift was compared for V.", "limits": "There is no silicon channel, gate metal or fixed charge, and the layer was put at the interface by hand. The potentials have no explicit long-range electrostatics. PET-MAD's energies favour large dipoles more than r²SCAN's do, so it probably exaggerates differences between layers. The slab's free faces can set its gap. The melt's height is fixed by an assumed volume for each oxide, which the added thickness mostly repeats.", "note": "This is one small glass. Its step scatters from glass to glass by 0.6 to 1.2 V, depending on the layer, so only the mean of many is a prediction. A state's shares are as the DFT code divides it among the atoms, and another division would give other shares.", "zero_of_the_shifts": "The blank only adds HfO₂ to HfO₂, which should shift nothing, yet its vacuum step lies 0.26 ± 0.05 V from that of the stack with no layer, for an unknown cause. So the zero of these shifts is unsure by about that much, and those from the blank were mostly more negative than the measured ones.", "threshold_shift_of_all_cells_V": {"mean": -0.378, "standard_error": 0.071, "cells": 126, "mean_from_the_stack_with_no_layer": -0.111}, "r2SCAN": {"vacuum_step_hafnia_less_silica_eV": -1.326, "slab_gap_eV": 1.419, "highest_filled_state_shares": {"O": 0.93, "Si": 0.05, "Hf": 0.0, "V": 0.01, "Sr": 0.01}, "lowest_empty_state_shares": {"O": 0.25, "Si": 0.0, "Hf": 0.02, "V": 0.73, "Sr": 0.0}, "threshold_shift_V": -0.199, "largest_force_left_eV_per_angstrom": 0.074, "dopants": {"Sr": {"effective_coordination_number": 5.26, "oxygen_bond_angstrom": 2.562, "share_of_its_oxygens_on_Si": 0.27, "share_of_its_oxygens_on_Hf": 0.45}, "V": {"effective_coordination_number": 3.89, "oxygen_bond_angstrom": 1.723, "share_of_its_oxygens_on_Si": 0.13, "share_of_its_oxygens_on_Hf": 0.61}}, "Si_O_Si_bridges": 45, "oxygens_on_one_Si": 6, "O_O_bonds": 0}, "structure_from_the_learned_potentials": {"cell_angstrom": [10.5, 10.5, 30.0], "elements": "O Si Si O O O Si O O O O Si O Si Si O Si Si O O O Si Si O O O O O O O O O Si O O O Si Si O O O Si O O O O Si O Si O Si O O O O Si O O Si Si O O Si Si O O Si O Si O O O Hf O O Hf O O Hf O O O Hf Hf Hf O O Hf O O Hf O O Hf O O O Hf O O O O O O Hf Hf O O O O O O O O O O O Hf Hf O O O O O O Hf Hf O O Hf O O Hf Hf Hf O O O O Hf O Hf Hf Hf O O O O O V O V O O V O O V O O O O O O V V Sr O Sr", "tags": "1101111001111010111110111011011110010100000000110000011001111100100100001221221122211221221112221111111221112112122212211121221222112222211112211111111111111111111111111", "positions_angstrom": [[1.305, 2.43, 9.778], [1.736, 7.978, 9.42], [0.545, 3.571, 8.932], [0.166, 2.352, 12.333], [0.127, 4.697, 10.045], [8.138, 2.962, 12.317], [4.57, 2.662, 11.579], [4.433, 6.752, 5.345], [5.133, 9.379, 5.841], [9.878, 0.978, 10.402], [4.86, 5.504, 9.575], [10.166, 6.208, 10.524], [9.431, 2.326, 14.652], [8.955, 9.348, 6.982], [5.143, 10.32, 12.119], [5.259, 4.156, 5.401], [8.066, 6.636, 13.457], [8.02, 9.592, 12.292], [9.424, 6.239, 14.216], [5.031, 2.157, 10.045], [7.586, 5.557, 12.347], [8.358, 6.497, 8.235], [2.369, 9.422, 11.829], [5.629, 3.786, 12.134], [3.1, 3.18, 11.674], [4.256, 7.725, 7.783], [8.722, 6.43, 9.81], [0.027, 6.185, 12.075], [6.817, 6.023, 8.159], [4.918, 1.356, 12.538], [8.445, 8.098, 12.775], [3.814, 9.509, 12.571], [5.797, 0.844, 9.463], [9.848, 2.943, 7.958], [9.446, 10.3, 8.196], [1.484, 8.333, 12.603], [4.066, 5.213, 5.779], [0.749, 1.526, 11.016], [5.896, 3.523, 7.812], [5.955, 1.586, 5.886], [10.474, 4.151, 5.668], [6.244, 3.152, 6.266], [1.408, 8.662, 8.019], [2.59, 8.597, 5.778], [10.284, 9.016, 6.056], [8.441, 7.936, 7.556], [7.142, 4.128, 11.713], [7.409, 1.115, 9.377], [6.064, 0.06, 6.5], [7.864, 3.404, 6.079], [1.165, 8.214, 6.486], [2.559, 4.74, 5.332], [1.379, 4.453, 7.835], [8.242, 9.563, 10.677], [1.728, 0.396, 11.574], [1.242, 4.994, 6.283], [0.971, 6.608, 6.314], [2.498, 6.55, 9.34], [9.207, 1.987, 13.068], [8.735, 0.212, 9.614], [5.411, 10.172, 10.526], [7.115, 4.189, 10.076], [9.262, 3.897, 6.743], [3.867, 6.323, 8.572], [2.647, 8.937, 10.309], [5.434, 0.229, 7.999], [4.122, 8.143, 6.184], [0.318, 7.602, 10.013], [6.134, 4.733, 8.873], [9.126, 5.378, 7.385], [7.634, 10.082, 6.342], [3.843, 5.244, 7.378], [0.865, 6.102, 16.711], [5.516, 7.666, 22.852], [5.515, 10.389, 22.658], [9.755, 2.52, 16.619], [9.016, 7.665, 22.85], [7.268, 5.179, 24.613], [1.777, 7.31, 20.065], [7.231, 1.554, 20.962], [9.018, 10.388, 22.659], [0.265, 2.738, 24.663], [9.016, 3.886, 24.24], [8.984, 5.543, 20.549], [9.014, 2.406, 20.488], [3.765, 5.18, 24.613], [9.014, 2.414, 22.85], [4.076, 5.011, 18.382], [3.765, 7.988, 24.665], [7.265, 2.738, 24.668], [0.6, 0.464, 19.189], [0.216, 6.659, 21.017], [1.368, 0.635, 14.254], [9.017, 9.135, 24.242], [0.266, 7.987, 24.665], [0.267, 10.43, 24.616], [4.974, 8.119, 15.895], [2.026, 3.559, 20.516], [10.403, 8.701, 14.552], [5.846, 3.689, 18.474], [7.301, 6.606, 21.064], [8.798, 6.761, 18.955], [3.976, 1.441, 21.042], [0.265, 5.18, 24.613], [2.016, 3.885, 24.24], [6.455, 6.683, 16.448], [4.091, 3.963, 20.221], [7.837, 3.989, 20.132], [7.266, 10.428, 24.615], [5.338, 9.224, 20.154], [3.165, 3.543, 17.293], [9.018, 5.139, 22.656], [3.668, 6.91, 20.887], [2.017, 10.388, 22.658], [5.516, 5.14, 22.657], [5.516, 2.414, 22.853], [5.492, 2.594, 15.789], [5.516, 3.886, 24.24], [7.265, 6.55, 23.14], [3.831, 9.316, 17.889], [5.209, 5.053, 16.467], [1.992, 1.945, 19.338], [2.016, 2.414, 22.85], [0.058, 1.121, 20.972], [3.766, 2.738, 24.666], [3.766, 1.299, 23.141], [5.556, 7.35, 20.442], [7.266, 7.987, 24.667], [2.015, 5.139, 22.657], [2.016, 9.135, 24.241], [3.34, 1.012, 16.013], [2.162, 5.236, 19.342], [0.265, 6.55, 23.139], [5.517, 9.136, 24.242], [0.264, 1.299, 23.14], [2.015, 7.666, 22.849], [3.766, 10.429, 24.616], [9.712, 7.259, 16.554], [10.485, 3.917, 20.603], [3.876, 10.415, 19.747], [2.275, 8.937, 15.747], [7.265, 1.3, 23.142], [3.765, 6.55, 23.139], [5.57, 2.502, 20.254], [0.983, 7.354, 18.306], [1.98, 9.48, 19.822], [0.142, 4.252, 16.82], [1.394, 6.429, 14.774], [9.588, 1.865, 18.64], [0.326, 7.411, 13.718], [6.479, 9.736, 12.836], [9.04, 8.056, 17.888], [7.673, 4.99, 16.776], [3.037, 6.524, 17.118], [1.8, 0.187, 15.685], [6.92, 6.809, 14.588], [0.656, 0.897, 16.851], [3.741, 2.779, 15.889], [9.737, 9.492, 18.533], [5.157, 1.17, 18.798], [7.415, 8.408, 17.293], [5.436, 6.578, 18.599], [2.998, 3.43, 14.626], [8.807, 0.4, 12.913], [3.498, 8.17, 16.699], [6.571, 3.704, 16.913], [5.956, 0.168, 16.726], [7.706, 2.359, 16.876], [1.564, 4.396, 12.812]]}, "structure_after_r2SCAN": {"cell_angstrom": [10.5, 10.5, 30.0], "elements": "O Si Si O O O Si O O O O Si O Si Si O Si Si O O O Si Si O O O O O O O O O Si O O O Si Si O O O Si O O O O Si O Si O Si O O O O Si O O Si Si O O Si Si O O Si O Si O O O Hf O O Hf O O Hf O O O Hf Hf Hf O O Hf O O Hf O O Hf O O O Hf O O O O O O Hf Hf O O O O O O O O O O O Hf Hf O O O O O O Hf Hf O O Hf O O Hf Hf Hf O O O O Hf O Hf Hf Hf O O O O O V O V O O V O O V O O O O O O V V Sr O Sr", "tags": "1101111001111010111110111011011110010100000000110000011001111100100100001221221122211221221112221111111221112112122212211121221222112222211112211111111111111111111111111", "positions_angstrom": [[1.28, 2.416, 9.777], [1.721, 7.971, 9.416], [0.545, 3.571, 8.932], [0.096, 2.377, 12.322], [0.136, 4.697, 10.058], [8.058, 2.964, 12.315], [4.506, 2.631, 11.552], [4.433, 6.752, 5.345], [5.133, 9.379, 5.841], [9.85, 0.977, 10.409], [4.859, 5.504, 9.576], [10.132, 6.204, 10.516], [9.322, 2.334, 14.634], [8.955, 9.348, 6.982], [5.076, 10.295, 12.096], [5.259, 4.156, 5.401], [7.934, 6.651, 13.446], [7.965, 9.593, 12.265], [9.284, 6.241, 14.209], [4.994, 2.142, 10.029], [7.456, 5.555, 12.357], [8.358, 6.497, 8.235], [2.299, 9.418, 11.854], [5.548, 3.763, 12.112], [3.027, 3.125, 11.641], [4.256, 7.725, 7.783], [8.692, 6.416, 9.814], [-0.068, 6.204, 12.077], [6.817, 6.023, 8.159], [4.846, 1.33, 12.513], [8.364, 8.09, 12.746], [3.758, 9.483, 12.578], [5.771, 0.832, 9.463], [9.848, 2.943, 7.958], [9.446, 10.3, 8.196], [1.397, 8.349, 12.635], [4.066, 5.213, 5.779], [0.714, 1.537, 11.028], [5.896, 3.523, 7.812], [5.955, 1.586, 5.886], [10.474, 4.151, 5.668], [6.244, 3.152, 6.266], [1.408, 8.662, 8.019], [2.59, 8.597, 5.778], [10.284, 9.016, 6.056], [8.441, 7.936, 7.556], [7.061, 4.121, 11.712], [7.385, 1.109, 9.398], [6.064, 0.06, 6.5], [7.864, 3.404, 6.079], [1.165, 8.214, 6.486], [2.559, 4.74, 5.332], [1.379, 4.453, 7.835], [8.226, 9.55, 10.658], [1.671, 0.402, 11.618], [1.242, 4.994, 6.283], [0.971, 6.608, 6.314], [2.505, 6.557, 9.352], [9.137, 1.995, 13.049], [8.72, 0.211, 9.608], [5.354, 10.155, 10.506], [7.091, 4.176, 10.081], [9.262, 3.897, 6.743], [3.867, 6.323, 8.572], [2.579, 8.948, 10.332], [5.434, 0.229, 7.999], [4.122, 8.143, 6.184], [0.299, 7.578, 9.988], [6.134, 4.733, 8.873], [9.126, 5.378, 7.385], [7.634, 10.082, 6.342], [3.843, 5.244, 7.378], [0.627, 6.155, 16.698], [5.256, 7.687, 22.793], [5.255, 10.41, 22.599], [9.565, 2.567, 16.606], [8.755, 7.686, 22.791], [7.007, 5.2, 24.554], [1.527, 7.352, 20.02], [6.978, 1.595, 20.908], [8.758, 10.41, 22.6], [0.005, 2.76, 24.604], [8.755, 3.907, 24.181], [8.726, 5.579, 20.495], [8.763, 2.435, 20.439], [3.504, 5.201, 24.554], [8.754, 2.436, 22.791], [3.836, 5.076, 18.344], [3.505, 8.009, 24.606], [7.005, 2.759, 24.609], [0.372, 0.51, 19.153], [-0.033, 6.694, 20.96], [1.183, 0.734, 14.244], [8.757, 9.156, 24.183], [0.006, 8.009, 24.606], [0.006, 10.451, 24.556], [4.738, 8.184, 15.83], [1.763, 3.614, 20.468], [10.216, 8.735, 14.509], [5.611, 3.759, 18.445], [7.041, 6.628, 21.004], [8.582, 6.832, 18.923], [3.742, 1.477, 20.995], [0.004, 5.201, 24.554], [1.756, 3.906, 24.18], [6.226, 6.767, 16.386], [3.823, 4.003, 20.164], [7.597, 4.017, 20.066], [7.005, 10.449, 24.556], [5.073, 9.269, 20.084], [2.925, 3.64, 17.216], [8.757, 5.16, 22.596], [3.424, 6.938, 20.837], [1.756, 10.409, 22.599], [5.256, 5.161, 22.598], [5.256, 2.436, 22.794], [5.327, 2.693, 15.761], [5.256, 3.907, 24.181], [7.005, 6.572, 23.08], [3.592, 9.405, 17.815], [4.982, 5.129, 16.414], [1.757, 1.986, 19.304], [1.756, 2.435, 22.791], [-0.192, 1.145, 20.924], [3.506, 2.76, 24.607], [3.505, 1.32, 23.082], [5.302, 7.406, 20.404], [7.006, 8.008, 24.608], [1.755, 5.16, 22.598], [1.756, 9.156, 24.182], [3.19, 1.123, 15.969], [1.908, 5.292, 19.28], [0.005, 6.571, 23.08], [5.256, 9.157, 24.183], [0.004, 1.321, 23.081], [1.755, 7.687, 22.79], [3.505, 10.45, 24.557], [9.48, 7.316, 16.5], [10.232, 3.955, 20.548], [3.628, 10.479, 19.687], [2.066, 9.043, 15.679], [7.005, 1.321, 23.082], [3.505, 6.572, 23.08], [5.323, 2.558, 20.217], [0.713, 7.42, 18.271], [1.747, 9.522, 19.76], [-0.098, 4.305, 16.832], [1.236, 6.488, 14.797], [9.346, 1.887, 18.598], [0.179, 7.44, 13.708], [6.426, 9.738, 12.802], [8.821, 8.111, 17.84], [7.434, 5.131, 16.79], [2.8, 6.623, 17.106], [1.648, 0.3, 15.668], [6.761, 6.875, 14.543], [0.491, 0.969, 16.835], [3.582, 2.89, 15.835], [9.502, 9.559, 18.457], [4.919, 1.234, 18.753], [7.179, 8.458, 17.257], [5.177, 6.642, 18.563], [2.86, 3.524, 14.55], [8.742, 0.405, 12.893], [3.264, 8.246, 16.634], [6.358, 3.813, 16.894], [5.763, 0.219, 16.718], [7.522, 2.491, 16.839], [1.535, 4.462, 12.709]]}, "run_times": ["melt and quench of 2 cells with the learned potential PET-MAD, 64 runs (169 atoms): 2,301 to 7,429 s each on 4 vCPUs (AMD EPYC, Intel Xeon).", "r²SCAN relaxation, 128 runs (169 atoms): 111 to 795 s each on 16 vCPUs (AMD EPYC, Intel Xeon).", "HSE06 single point, 4 runs (169 atoms): 723 to 1,147 s each on 16 vCPUs (AMD EPYC, Intel Xeon)."]}